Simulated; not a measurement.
{"formula": "BaAu2As2", "space_group": "P2_1/m", "property": "relaxed structure and formation energy", "method": {"name": "r²SCAN", "program": "dft", "known_error": "On compounds other than oxides and halides in our tests, it missed measured formation enthalpies by 0.06 eV per atom and volumes by 1.6% on average. Its competing phases and elements may have used any of our builds. Put on one zero, their energies agreed within 0.13 meV per atom in nine of ten, but about one magnetic run in fifty ended in another state."}, "notes": ["A learned potential took the relaxation's first steps, and DFT finished it. No distortion of lower symmetry was looked for, except any that an order of spins or orbitals brings, so the crystal may be unstable against one.", "The values with spin–orbit coupling rest on a further run, with no atom moved. All the others leave it out.", "The hull is built from a list of measured and predicted phases of these elements, in the same method. Most of those were relaxed by a learned potential and then loosely by DFT, which in a few left the potential's cell as it was.", "In our tests the cohesive energies of 22 transition metals missed by 0.4 eV per atom on average, and a compound carries its elements' errors in proportion.", "The states at the Fermi level are averaged over about 0.1 eV.", "A label such as Au1 counts that element's sites, in the structure's order.", "The formation energy is relative to bcc Ba, fcc Au and black As (not its usual form)."], "caution": "Some of these results are doubtful; see the notes after them.", "structure": {"cell": {"a": 4.796, "b": 4.685, "c": 10.332, "beta": 90.24}, "sites": [["Ba", "2e", 0.2463, 0.25, 0.249], ["Au", "2e", 0.2509, 0.25, 0.8821], ["Au", "2e", 0.7002, 0.25, 0.4936], ["As", "2e", 0.2066, 0.25, 0.6282], ["As", "2e", 0.7484, 0.25, 0.9991]], "relaxed_in": "r²SCAN", "before_relaxation": {"source": "a calculated one, made by putting other elements into a structure from the Materials Project or the Crystallography Open Database and relaxing it with the learned potential PET-OMat", "space_group": "P2_1/m", "cell": {"a": 4.786, "b": 4.726, "c": 10.524, "beta": 90.35}, "sites": [["Ba", "2e", 0.2495, 0.25, 0.2502], ["Au", "2e", 0.2496, 0.25, 0.8799], ["Au", "2e", 0.7149, 0.25, 0.497], ["As", "2e", 0.2169, 0.25, 0.6289], ["As", "2e", 0.7495, 0.25, 0.999]]}}, "values": {"formation_energy_eV_per_atom": -0.621, "energy_above_hull_meV_per_atom": 55, "cohesive_energy_eV_per_atom": 3.55, "band_gap_eV": 0.0, "states_at_fermi_level_per_eV_per_atom": 0.41, "unenhanced_sommerfeld_coefficient_mJ_per_K2_per_mol_of_atoms": 0.97, "density_g_per_cm3": 9.74, "volume_Å3_per_atom": 23.21, "magnetic_order": "none", "formation_energy_with_spin_orbit_eV_per_atom": -0.627, "band_gap_with_spin_orbit_eV": 0.0, "states_at_fermi_level_with_spin_orbit_per_eV_per_atom": 0.41, "dimensions_of_bonding": 3, "is_polar": false, "nearest_neighbours_Å": {"Au–As": 2.63, "Ba–Au": 3.33}, "neighbours": {"Ba": "8 Au at 3.33 to 3.65 Å and 8 As at 3.44 to 3.74 Å [1 more As at 3.92 Å]", "Au1": "5 As at 2.63 to 2.70 Å and 4 Ba (2 at 3.60 and 2 at 3.63 Å) [distorted AuAs₅ square pyramid]", "Au2": "4 As (2 at 2.70, 1 at 2.75 and 1 at 2.79 Å), 2 Au at 3.03 Å and 4 Ba (1 at 3.33, 2 at 3.55 and 1 at 3.65 Å)", "As1": "5 Au at 2.63 to 2.79 Å and 4 Ba (2 at 3.44 and 2 at 3.74 Å)", "As2": "4 Au (2 at 2.64, 1 at 2.67 and 1 at 2.70 Å) and 4 Ba (2 at 3.47, 1 at 3.51 and 1 at 3.54 Å)"}, "lowest_mixture_of_other_formulas": [{"formula": "BaAu2As4", "space_group": "Fddd", "share_of_atoms": 0.467, "formation_energy_eV_per_atom": -0.517, "structure_is_by_analogy": true}, {"formula": "BaAuAs", "space_group": "P6_3/mmc", "share_of_atoms": 0.4, "formation_energy_eV_per_atom": -1.085, "structure_is_from": "the Materials Project"}, {"formula": "Au", "share_of_atoms": 0.133}], "energy_above_that_mixture_meV_per_atom": 55}, "notes_on_the_results": {"notes": ["Through its 8 As, Ba shares faces with 4 Ba and 5 Au, edges with 4 Ba and 4 Au, and corners with 4 Ba and 12 Au. Through its 5 As, Au1 shares faces with 5 Ba, edges with 4 Au, and corners with 4 Ba and 8 Au (Au–As–Au 116 to 126°). Through its 4 As, Au2 shares edges with 4 Ba and 4 Au, and corners with 8 Ba and 8 Au (Au–As–Au 116 to 124°).", "Learned potentials relaxed some other structures of this formula and put them higher, and DFT didn't calculate them, so one may still be lower.", "No lower state came from starting with parallel spins."]}, "run_times": {"relaxation_and_ground_state": ["The learned potential PET-MAD, first guess at the structure, which DFT may not use (10 atoms): 10 s on 4 vCPUs (Intel Xeon).", "r²SCAN single point, 2 runs (10 atoms): 9 s (144 k-points, light settings) and 16 s (50 k-points, spin-polarised) on 4 vCPUs (AMD EPYC).", "r²SCAN single point, 3 runs (10 atoms): from 11 s (144 k-points, spin-polarised, light settings) to 15 s (360 k-points) on 16 vCPUs (AMD EPYC), summing to 37 s.", "r²SCAN relaxation, 2 runs (10 atoms): 22 s (168 k-points, 8 steps) and 27 s (360 k-points, 5 steps) on 16 vCPUs (AMD EPYC).", "r²SCAN single point with band energies (10 atoms, 196 k-points, bands at 282 k-points): 15 s on 16 vCPUs (AMD EPYC).", "r²SCAN single point with density of states (10 atoms, 72 k-points, 576-point k-mesh for the density of states): 20 s on 16 vCPUs (AMD EPYC).", "r²SCAN+SOC single point with density of states (10 atoms, 72 k-points, 576-point k-mesh for the density of states): 50 s on 16 vCPUs (AMD EPYC).", "Together these used 48 vCPU-minutes."]}}